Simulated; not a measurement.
{"material": "amorphous Hf₀.₇Zn₀.₃O₁.₇ on 4H-SiC", "family": "amorphous insulators on GaN and silicon carbide", "design": {"channel": "4H-SiC", "host": "Hf", "guest": "Zn", "share": 0.3, "nitrogen": 0}, "what": "one periodic stack of amorphous Hf₀.₇Zn₀.₃O₁.₇ and 4H-SiC(0001), with two interfaces", "formula": "Hf26Zn11C120H24O75Si120", "method": "Quenched from the melt with the learned potential PET-MAD, and partly relaxed in r²SCAN with the channel's inner planes held. The barriers use this stack's line-up, HSE06 edges for the channel, and dielectric-dependent PBE0 edges for the vibrating glass. The channel is two mirrored halves, whose backs are capped with hydrogen and face each other across a gap.", "check_against_measurements": {"summary": "Barriers for holes were compared with 18 photoemission values from three groups, mostly of simple oxides on GaN. A change of insulator within one group's values was 0.63 eV off, against 1.03 eV for predicting no change, but among the metal oxides alone it was hardly better than predicting no change. Barriers for electrons failed the same check (1.6 eV off, no better than no change), and oxynitrides, the interface's own dipole and the other properties are unchecked.", "properties": {"barrier for holes": {"bar": "missed, with an error in a change of 0.63 eV, where 0.5 was allowed and predicting no change gives 1.03", "least_change_taken_as_resolved": "0.65 eV"}}, "failed": {"barrier for electrons": "an error in a change of 1.63 eV, against a bar of 0.50 and 1.60 for predicting no change"}}, "known_limit": "Against 12 measured cases on GaN and SiC, ten of this method's conduction edges were within about 0.8 eV, as often high as low. MgO's was about 3 eV too low, and that of an oxide of Al and Ti 1.5 eV too high. So a change in the barrier for electrons between insulators was no better than predicting none.", "caveats": ["By our own rule, a cell is partly crystallised if its cations' strongest Bragg peak is over half a perfect crystal's. Glassy ones have 0.15 to 0.4 of it, and some lie between.", "The hybrid's gaps of these glasses can miss those of real films by about 2 eV either way. Silica's is 9.9 eV against a measured 8.9 (Afanas'ev and Stesmans, 2000), and MgO's barriers on GaN are 2.3 eV for holes and 0.1 for electrons, against a measured 1.2 and 2.8 (Supardan and colleagues, 2019)."], "against_photoemission": "This very pair wasn't compared. In the check's HfO₂ on 4H-SiC, the insulator's conduction edge over the channel's valence edge is 0.23 eV above one group's measured value, and the barrier for holes is 0.57 eV above one group's measured value. This design may miss by another amount.", "quench_ps": 13.8, "partly_crystallised": false, "strongest_bragg_peak_of_the_cations": 0.259, "barriers_ev": {"electrons": 0.286, "holes": 2.151}, "r2scan_gap_at_one_k_point_ev": 2.412, "largest_force_left_ev_angstrom": 0.132, "structure_from_learned_potential": {"lattice_angstrom": [[9.228, 5.328, 0.0], [-9.228, 5.328, 0.0], [0.0, 0.0, 44.072]], "sites_fractional": [["Si", 0.9993, 0.5055, 0.619], ["Si", 0.1667, 0.8383, 0.6226], ["Si", 0.9997, 0.0058, 0.6229], ["Si", 0.1637, 0.3376, 0.6212], ["Si", 0.329, 0.6706, 0.6208], ["Si", 0.3293, 0.1709, 0.622], ["Si", 0.4973, 0.5077, 0.6213], ["Si", 0.6623, 0.8377, 0.6225], ["Si", 0.4955, 0.0072, 0.6243], ["Si", 0.6671, 0.3395, 0.6209], ["Si", 0.8293, 0.6721, 0.6213], ["Si", 0.8321, 0.1746, 0.6233], ["C", 0.1657, 0.6727, 0.6067], ["C", 0.3317, 0.0053, 0.6082], ["C", 0.1651, 0.1707, 0.6073], ["C", 0.3308, 0.5047, 0.6072], ["C", 0.4967, 0.8399, 0.6085], ["C", 0.4979, 0.3385, 0.6084], ["C", 0.6634, 0.6723, 0.6071], ["C", 0.8312, 0.005, 0.6093], ["C", 0.6638, 0.1695, 0.6085], ["C", 0.8317, 0.5055, 0.6067], ["C", 0.9995, 0.838, 0.6086], ["C", 0.997, 0.3362, 0.607], ["Si", 0.1668, 0.6681, 0.5642], ["Si", 0.3333, 0.0008, 0.5651], ["Si", 0.1664, 0.167, 0.5647], ["Si", 0.333, 0.5007, 0.5645], ["Si", 0.4996, 0.835, 0.5652], ["Si", 0.4994, 0.334, 0.5649], ["Si", 0.666, 0.6678, 0.5646], ["Si", 0.833, 0.001, 0.5655], ["Si", 0.6659, 0.1664, 0.5652], ["Si", 0.8328, 0.5009, 0.5642], ["Si", 0.0002, 0.8344, 0.5652], ["Si", 0.9991, 0.333, 0.5645], ["C", 0.1667, 0.5, 0.5505], ["C", 0.3333, 0.8333, 0.5505], ["C", 0.1667, 1.0, 0.5505], ["C", 0.3333, 0.3333, 0.5505], ["C", 0.5, 0.6667, 0.5505], ["C", 0.5, 0.1667, 0.5505], ["C", 0.6667, 0.5, 0.5505], ["C", 0.8333, 0.8333, 0.5505], ["C", 0.6667, 1.0, 0.5505], ["C", 0.8333, 0.3333, 0.5505], ["C", 0.0, 0.6667, 0.5505], ["C", 0.0, 0.1667, 0.5505], ["Si", 0.1667, 0.5, 0.5076], ["Si", 0.3333, 0.8333, 0.5076], ["Si", 0.1667, 1.0, 0.5076], ["Si", 0.3333, 0.3333, 0.5076], ["Si", 0.5, 0.6667, 0.5076], ["Si", 0.5, 0.1667, 0.5076], ["Si", 0.6667, 0.5, 0.5076], ["Si", 0.8333, 0.8333, 0.5076], ["Si", 0.6667, 1.0, 0.5076], ["Si", 0.8333, 0.3333, 0.5076], ["Si", 0.0, 0.6667, 0.5076], ["Si", 0.0, 0.1667, 0.5076], ["C", 0.1667, 0.6667, 0.4932], ["C", 0.3333, 0.0, 0.4932], ["C", 0.1667, 0.1667, 0.4932], ["C", 0.3333, 0.5, 0.4932], ["C", 0.5, 0.8333, 0.4932], ["C", 0.5, 0.3333, 0.4932], ["C", 0.6667, 0.6667, 0.4932], ["C", 0.8333, 0.0, 0.4932], ["C", 0.6667, 0.1667, 0.4932], ["C", 0.8333, 0.5, 0.4932], ["C", 0.0, 0.8333, 0.4932], ["C", 0.0, 0.3333, 0.4932], ["Si", 0.1667, 0.6667, 0.4504], ["Si", 0.3333, 0.0, 0.4504], ["Si", 0.1667, 0.1667, 0.4504], ["Si", 0.3333, 0.5, 0.4504], ["Si", 0.5, 0.8333, 0.4504], ["Si", 0.5, 0.3333, 0.4504], ["Si", 0.6667, 0.6667, 0.4504], ["Si", 0.8333, 0.0, 0.4504], ["Si", 0.6667, 0.1667, 0.4504], ["Si", 0.8333, 0.5, 0.4504], ["Si", 0.0, 0.8333, 0.4504], ["Si", 0.0, 0.3333, 0.4504], ["C", 1.0, 0.5, 0.4363], ["C", 0.1667, 0.8333, 0.4363], ["C", 0.0, 0.0, 0.4363], ["C", 0.1667, 0.3333, 0.4363], ["C", 0.3333, 0.6667, 0.4363], ["C", 0.3333, 0.1667, 0.4363], ["C", 0.5, 0.5, 0.4363], ["C", 0.6667, 0.8333, 0.4363], ["C", 0.5, 1.0, 0.4363], ["C", 0.6667, 0.3333, 0.4363], ["C", 0.8333, 0.6667, 0.4363], ["C", 0.8333, 0.1667, 0.4363], ["Si", 1.0, 0.5, 0.3933], ["Si", 0.1667, 0.8333, 0.3933], ["Si", 0.0, 0.0, 0.3933], ["Si", 0.1667, 0.3333, 0.3933], ["Si", 0.3333, 0.6667, 0.3933], ["Si", 0.3333, 0.1667, 0.3933], ["Si", 0.5, 0.5, 0.3933], ["Si", 0.6667, 0.8333, 0.3933], ["Si", 0.5, 1.0, 0.3933], ["Si", 0.6667, 0.3333, 0.3933], ["Si", 0.8333, 0.6667, 0.3933], ["Si", 0.8333, 0.1667, 0.3933], ["C", 0.1667, 0.6667, 0.379], ["C", 0.3333, 0.0, 0.379], ["C", 0.1667, 0.1667, 0.379], ["C", 0.3333, 0.5, 0.379], ["C", 0.5, 0.8333, 0.379], ["C", 0.5, 0.3333, 0.379], ["C", 0.6667, 0.6667, 0.379], ["C", 0.8333, 0.0, 0.379], ["C", 0.6667, 0.1667, 0.379], ["C", 0.8333, 0.5, 0.379], ["C", 0.0, 0.8333, 0.379], ["C", 0.0, 0.3333, 0.379], ["H", 0.1667, 0.6667, 0.3547], ["H", 0.3333, 0.0, 0.3547], ["H", 0.1667, 0.1667, 0.3547], ["H", 0.3333, 0.5, 0.3547], ["H", 0.5, 0.8333, 0.3547], ["H", 0.5, 0.3333, 0.3547], ["H", 0.6667, 0.6667, 0.3547], ["H", 0.8333, 0.0, 0.3547], ["H", 0.6667, 0.1667, 0.3547], ["H", 0.8333, 0.5, 0.3547], ["H", 0.0, 0.8333, 0.3547], ["H", 0.0, 0.3333, 0.3547], ["Si", 0.9972, 0.4959, 0.0006], ["Si", 0.1644, 0.8292, 0.9995], ["Si", 0.9976, 0.9945, 0.9993], ["Si", 0.1651, 0.3303, 0.9987], ["Si", 0.3288, 0.6584, 0.999], ["Si", 0.3326, 0.1606, 0.0005], ["Si", 0.4993, 0.493, 0.0001], ["Si", 0.663, 0.827, 0.9998], ["Si", 0.4971, 0.9943, 0.9995], ["Si", 0.6677, 0.3301, 0.999], ["Si", 0.8323, 0.6622, 0.9993], ["Si", 0.8323, 0.1622, 0.9995], ["C", 0.1656, 0.6629, 0.0137], ["C", 0.3312, 0.9943, 0.0144], ["C", 0.1641, 0.1625, 0.0131], ["C", 0.3326, 0.4951, 0.0137], ["C", 0.4967, 0.8268, 0.0137], ["C", 0.5003, 0.3287, 0.0143], ["C", 0.6655, 0.6623, 0.0137], ["C", 0.8308, 0.9944, 0.0138], ["C", 0.6653, 0.1629, 0.0133], ["C", 0.8309, 0.4969, 0.0143], ["C", 0.9976, 0.8291, 0.0139], ["C", 0.9987, 0.3294, 0.014], ["Si", 0.1668, 0.6663, 0.0568], ["Si", 0.333, 0.9989, 0.057], ["Si", 0.1659, 0.166, 0.0566], ["Si", 0.3332, 0.4993, 0.0568], ["Si", 0.4992, 0.8321, 0.0568], ["Si", 0.5004, 0.3327, 0.0571], ["Si", 0.6666, 0.666, 0.0569], ["Si", 0.8329, 0.999, 0.0569], ["Si", 0.6664, 0.1663, 0.0566], ["Si", 0.8326, 0.4995, 0.0571], ["Si", 0.9995, 0.8326, 0.0569], ["Si", 0.9998, 0.3326, 0.0569], ["C", 0.1667, 0.5, 0.0713], ["C", 0.3333, 0.8333, 0.0713], ["C", 0.1667, 1.0, 0.0713], ["C", 0.3333, 0.3333, 0.0713], ["C", 0.5, 0.6667, 0.0713], ["C", 0.5, 0.1667, 0.0713], ["C", 0.6667, 0.5, 0.0713], ["C", 0.8333, 0.8333, 0.0713], ["C", 0.6667, 1.0, 0.0713], ["C", 0.8333, 0.3333, 0.0713], ["C", 0.0, 0.6667, 0.0713], ["C", 0.0, 0.1667, 0.0713], ["Si", 0.1667, 0.5, 0.1143], ["Si", 0.3333, 0.8333, 0.1143], ["Si", 0.1667, 1.0, 0.1143], ["Si", 0.3333, 0.3333, 0.1143], ["Si", 0.5, 0.6667, 0.1143], ["Si", 0.5, 0.1667, 0.1143], ["Si", 0.6667, 0.5, 0.1143], ["Si", 0.8333, 0.8333, 0.1143], ["Si", 0.6667, 1.0, 0.1143], ["Si", 0.8333, 0.3333, 0.1143], ["Si", 0.0, 0.6667, 0.1143], ["Si", 0.0, 0.1667, 0.1143], ["C", 0.1667, 0.6667, 0.1286], ["C", 0.3333, 0.0, 0.1286], ["C", 0.1667, 0.1667, 0.1286], ["C", 0.3333, 0.5, 0.1286], ["C", 0.5, 0.8333, 0.1286], ["C", 0.5, 0.3333, 0.1286], ["C", 0.6667, 0.6667, 0.1286], ["C", 0.8333, 0.0, 0.1286], ["C", 0.6667, 0.1667, 0.1286], ["C", 0.8333, 0.5, 0.1286], ["C", 0.0, 0.8333, 0.1286], ["C", 0.0, 0.3333, 0.1286], ["Si", 0.1667, 0.6667, 0.1714], ["Si", 0.3333, 0.0, 0.1714], ["Si", 0.1667, 0.1667, 0.1714], ["Si", 0.3333, 0.5, 0.1714], ["Si", 0.5, 0.8333, 0.1714], ["Si", 0.5, 0.3333, 0.1714], ["Si", 0.6667, 0.6667, 0.1714], ["Si", 0.8333, 0.0, 0.1714], ["Si", 0.6667, 0.1667, 0.1714], ["Si", 0.8333, 0.5, 0.1714], ["Si", 0.0, 0.8333, 0.1714], ["Si", 0.0, 0.3333, 0.1714], ["C", 1.0, 0.5, 0.1856], ["C", 0.1667, 0.8333, 0.1856], ["C", 0.0, 0.0, 0.1856], ["C", 0.1667, 0.3333, 0.1856], ["C", 0.3333, 0.6667, 0.1856], ["C", 0.3333, 0.1667, 0.1856], ["C", 0.5, 0.5, 0.1856], ["C", 0.6667, 0.8333, 0.1856], ["C", 0.5, 1.0, 0.1856], ["C", 0.6667, 0.3333, 0.1856], ["C", 0.8333, 0.6667, 0.1856], ["C", 0.8333, 0.1667, 0.1856], ["Si", 1.0, 0.5, 0.2285], ["Si", 0.1667, 0.8333, 0.2285], ["Si", 0.0, 0.0, 0.2285], ["Si", 0.1667, 0.3333, 0.2285], ["Si", 0.3333, 0.6667, 0.2285], ["Si", 0.3333, 0.1667, 0.2285], ["Si", 0.5, 0.5, 0.2285], ["Si", 0.6667, 0.8333, 0.2285], ["Si", 0.5, 1.0, 0.2285], ["Si", 0.6667, 0.3333, 0.2285], ["Si", 0.8333, 0.6667, 0.2285], ["Si", 0.8333, 0.1667, 0.2285], ["C", 0.1667, 0.6667, 0.2428], ["C", 0.3333, 0.0, 0.2428], ["C", 0.1667, 0.1667, 0.2428], ["C", 0.3333, 0.5, 0.2428], ["C", 0.5, 0.8333, 0.2428], ["C", 0.5, 0.3333, 0.2428], ["C", 0.6667, 0.6667, 0.2428], ["C", 0.8333, 0.0, 0.2428], ["C", 0.6667, 0.1667, 0.2428], ["C", 0.8333, 0.5, 0.2428], ["C", 0.0, 0.8333, 0.2428], ["C", 0.0, 0.3333, 0.2428], ["H", 0.1667, 0.6667, 0.2671], ["H", 0.3333, 0.0, 0.2671], ["H", 0.1667, 0.1667, 0.2671], ["H", 0.3333, 0.5, 0.2671], ["H", 0.5, 0.8333, 0.2671], ["H", 0.5, 0.3333, 0.2671], ["H", 0.6667, 0.6667, 0.2671], ["H", 0.8333, 0.0, 0.2671], ["H", 0.6667, 0.1667, 0.2671], ["H", 0.8333, 0.5, 0.2671], ["H", 0.0, 0.8333, 0.2671], ["H", 0.0, 0.3333, 0.2671], ["O", 0.4893, 0.0185, 0.6625], ["O", 0.672, 0.8915, 0.8294], ["O", 0.4438, 0.2542, 0.7148], ["O", 0.0044, 0.5122, 0.6559], ["O", 0.6516, 0.9475, 0.9101], ["O", 0.9647, 0.6545, 0.9051], ["Zn", 0.6661, 0.0345, 0.6866], ["Hf", 0.8638, 0.4587, 0.9288], ["O", 0.1574, 0.3349, 0.6578], ["O", 0.9733, 0.5929, 0.8122], ["O", 0.2614, 0.3979, 0.7786], ["O", 0.8312, 0.662, 0.9612], ["Hf", 0.8414, 0.0153, 0.9329], ["O", 0.2362, 0.3576, 0.7193], ["O", 0.3248, 0.649, 0.9612], ["O", 0.2387, 0.8419, 0.7156], ["O", 0.3571, 0.6753, 0.8261], ["Hf", 0.8631, 0.8937, 0.8182], ["O", 0.1513, 0.9782, 0.9003], ["Hf", 0.6434, 0.2303, 0.8683], ["O", 0.224, 0.6705, 0.7684], ["O", 0.6179, 0.2441, 0.8225], ["O", 0.8436, 0.8109, 0.729], ["Hf", 0.4823, 0.2886, 0.9334], ["O", 0.3315, 0.3202, 0.9144], ["Hf", 0.9692, 0.2946, 0.8771], ["O", 0.4912, 0.9794, 0.9628], ["Zn", 0.3953, 0.1548, 0.8105], ["O", 0.6433, 0.8317, 0.6597], ["O", 0.1511, 0.8288, 0.9627], ["Hf", 0.3979, 0.8475, 0.7467], ["O", 0.5045, 0.0075, 0.8541], ["O", 0.8294, 0.432, 0.8557], ["O", 0.8971, 0.0493, 0.7805], ["O", 0.9875, 0.3388, 0.7738], ["O", 0.1698, 0.7952, 0.8486], ["O", 0.7072, 0.434, 0.7126], ["O", 0.0123, 0.0873, 0.8349], ["O", 0.9599, 0.6255, 0.7028], ["Zn", 0.2195, 0.7401, 0.8094], ["Zn", 0.6525, 0.767, 0.7499], ["Hf", 0.1698, 0.48, 0.7479], ["O", 0.1749, 0.0727, 0.718], ["O", 0.6741, 0.3369, 0.9611], ["Zn", 0.5221, 0.6946, 0.8078], ["O", 0.3862, 0.9552, 0.7927], ["Hf", 0.787, 0.646, 0.7013], ["O", 0.8351, 0.151, 0.9627], ["O", 0.9701, 0.8422, 0.7853], ["O", 0.0389, 0.3692, 0.8309], ["O", 0.5096, 0.4876, 0.9625], ["Hf", 0.3395, 0.0366, 0.6951], ["Hf", 0.8455, 0.3709, 0.8087], ["O", 0.9452, 0.106, 0.7214], ["Zn", 0.8408, 0.1635, 0.7488], ["Hf", 0.5834, 0.0163, 0.8093], ["O", 0.6665, 0.4763, 0.9131], ["Hf", 0.0969, 0.1843, 0.6898], ["O", 0.1994, 0.3727, 0.8761], ["O", 0.0408, 0.4459, 0.7112], ["O", 0.9875, 0.9827, 0.9612], ["O", 0.331, 0.8284, 0.9041], ["O", 0.5797, 0.6084, 0.7166], ["Hf", 0.9588, 0.6541, 0.8571], ["O", 0.4691, 0.0528, 0.7317], ["Hf", 0.8491, 0.3853, 0.6892], ["O", 0.4718, 0.2762, 0.7747], ["Zn", 0.8359, 0.6334, 0.7845], ["O", 0.3205, 0.6663, 0.6586], ["Zn", 0.5127, 0.3645, 0.6784], ["O", 0.311, 0.128, 0.849], ["O", 0.8135, 0.6751, 0.6578], ["O", 0.8301, 0.1919, 0.6609], ["O", 0.0629, 0.4559, 0.9089], ["O", 0.7019, 0.1681, 0.7778], ["Hf", 0.2539, 0.4564, 0.9246], ["O", 0.0097, 0.0217, 0.6596], ["O", 0.7423, 0.2109, 0.7162], ["O", 0.4659, 0.6341, 0.9146], ["O", 0.9851, 0.4932, 0.9641], ["O", 0.1706, 0.128, 0.7778], ["Hf", 0.0016, 0.9785, 0.7505], ["O", 0.7816, 0.164, 0.8494], ["Hf", 0.1555, 0.6636, 0.6888], ["Zn", 0.6621, 0.9537, 0.8688], ["O", 0.7891, 0.2762, 0.9035], ["O", 0.3149, 0.6484, 0.7172], ["O", 0.8527, 0.7506, 0.8479], ["O", 0.6585, 0.8195, 0.9616], ["O", 0.8277, 0.8226, 0.9152], ["Hf", 0.3079, 0.9624, 0.876], ["O", 0.9698, 0.135, 0.8997], ["O", 0.4944, 0.5167, 0.659], ["O", 0.3445, 0.1606, 0.964], ["O", 0.1832, 0.8399, 0.6599], ["O", 0.5536, 0.8545, 0.775], ["Hf", 0.4861, 0.6832, 0.6886], ["O", 0.6756, 0.3504, 0.6581], ["O", 0.1699, 0.3418, 0.9618], ["O", 0.5659, 0.8684, 0.7145], ["O", 0.6859, 0.6979, 0.79], ["Hf", 0.0717, 0.2334, 0.8016], ["Zn", 0.2061, 0.181, 0.8804], ["Hf", 0.6194, 0.2721, 0.7458], ["O", 0.775, 0.44, 0.7722], ["Hf", 0.6517, 0.6429, 0.9315], ["O", 0.3299, 0.1734, 0.6599], ["Zn", 0.2553, 0.5164, 0.8482], ["Hf", 0.4605, 0.8251, 0.9336], ["O", 0.4799, 0.1609, 0.8996], ["Hf", 0.0223, 0.8381, 0.9316], ["Hf", 0.3146, 0.2705, 0.7491]]}, "structure_after_r2scan": {"lattice_angstrom": [[9.228, 5.328, 0.0], [-9.228, 5.328, 0.0], [0.0, 0.0, 44.072]], "sites_fractional": [["Si", 0.9985, 0.5035, 0.6198], ["Si", 0.1671, 0.8347, 0.6229], ["Si", 0.9991, 0.0014, 0.6228], ["Si", 0.1634, 0.3346, 0.6215], ["Si", 0.3298, 0.6675, 0.6212], ["Si", 0.3291, 0.168, 0.6229], ["Si", 0.497, 0.5032, 0.621], ["Si", 0.6622, 0.8333, 0.6223], ["Si", 0.4973, 0.004, 0.6238], ["Si", 0.6672, 0.3352, 0.6212], ["Si", 0.83, 0.668, 0.6217], ["Si", 0.8313, 0.1688, 0.6221], ["C", 0.1655, 0.6689, 0.6071], ["C", 0.3321, 0.0032, 0.6087], ["C", 0.1651, 0.168, 0.6076], ["C", 0.3306, 0.5014, 0.6073], ["C", 0.4971, 0.8367, 0.6085], ["C", 0.498, 0.3346, 0.6087], ["C", 0.6642, 0.6687, 0.6074], ["C", 0.831, 0.0007, 0.6089], ["C", 0.6644, 0.1669, 0.608], ["C", 0.8313, 0.5022, 0.607], ["C", 0.9993, 0.8344, 0.6087], ["C", 0.9971, 0.3346, 0.6074], ["Si", 0.1666, 0.6673, 0.5645], ["Si", 0.3332, 0.0006, 0.5653], ["Si", 0.1666, 0.1666, 0.5649], ["Si", 0.3328, 0.5001, 0.5646], ["Si", 0.4995, 0.8343, 0.5651], ["Si", 0.4993, 0.3332, 0.565], ["Si", 0.6663, 0.6672, 0.5647], ["Si", 0.8328, 1.0, 0.5653], ["Si", 0.666, 0.1661, 0.5649], ["Si", 0.8329, 0.5004, 0.5644], ["Si", 0.0001, 0.8336, 0.5653], ["Si", 0.9993, 0.3331, 0.5646], ["C", 0.1667, 0.5, 0.5505], ["C", 0.3333, 0.8333, 0.5505], ["C", 0.1667, 1.0, 0.5505], ["C", 0.3333, 0.3333, 0.5505], ["C", 0.5, 0.6667, 0.5505], ["C", 0.5, 0.1667, 0.5505], ["C", 0.6667, 0.5, 0.5505], ["C", 0.8333, 0.8333, 0.5505], ["C", 0.6667, 1.0, 0.5505], ["C", 0.8333, 0.3333, 0.5505], ["C", 0.0, 0.6667, 0.5505], ["C", 0.0, 0.1667, 0.5505], ["Si", 0.1667, 0.5, 0.5076], ["Si", 0.3333, 0.8333, 0.5076], ["Si", 0.1667, 1.0, 0.5076], ["Si", 0.3333, 0.3333, 0.5076], ["Si", 0.5, 0.6667, 0.5076], ["Si", 0.5, 0.1667, 0.5076], ["Si", 0.6667, 0.5, 0.5076], ["Si", 0.8333, 0.8333, 0.5076], ["Si", 0.6667, 1.0, 0.5076], ["Si", 0.8333, 0.3333, 0.5076], ["Si", 0.0, 0.6667, 0.5076], ["Si", 0.0, 0.1667, 0.5076], ["C", 0.1667, 0.6667, 0.4932], ["C", 0.3333, 0.0, 0.4932], ["C", 0.1667, 0.1667, 0.4932], ["C", 0.3333, 0.5, 0.4932], ["C", 0.5, 0.8333, 0.4932], ["C", 0.5, 0.3333, 0.4932], ["C", 0.6667, 0.6667, 0.4932], ["C", 0.8333, 0.0, 0.4932], ["C", 0.6667, 0.1667, 0.4932], ["C", 0.8333, 0.5, 0.4932], ["C", 0.0, 0.8333, 0.4932], ["C", 0.0, 0.3333, 0.4932], ["Si", 0.1667, 0.6667, 0.4504], ["Si", 0.3333, 0.0, 0.4504], ["Si", 0.1667, 0.1667, 0.4504], ["Si", 0.3333, 0.5, 0.4504], ["Si", 0.5, 0.8333, 0.4504], ["Si", 0.5, 0.3333, 0.4504], ["Si", 0.6667, 0.6667, 0.4504], ["Si", 0.8333, 0.0, 0.4504], ["Si", 0.6667, 0.1667, 0.4504], ["Si", 0.8333, 0.5, 0.4504], ["Si", 0.0, 0.8333, 0.4504], ["Si", 0.0, 0.3333, 0.4504], ["C", 1.0, 0.5, 0.4363], ["C", 0.1667, 0.8333, 0.4363], ["C", 0.0, 0.0, 0.4363], ["C", 0.1667, 0.3333, 0.4363], ["C", 0.3333, 0.6667, 0.4363], ["C", 0.3333, 0.1667, 0.4363], ["C", 0.5, 0.5, 0.4363], ["C", 0.6667, 0.8333, 0.4363], ["C", 0.5, 1.0, 0.4363], ["C", 0.6667, 0.3333, 0.4363], ["C", 0.8333, 0.6667, 0.4363], ["C", 0.8333, 0.1667, 0.4363], ["Si", 1.0, 0.5, 0.3933], ["Si", 0.1667, 0.8333, 0.3933], ["Si", 0.0, 0.0, 0.3933], ["Si", 0.1667, 0.3333, 0.3933], ["Si", 0.3333, 0.6667, 0.3933], ["Si", 0.3333, 0.1667, 0.3933], ["Si", 0.5, 0.5, 0.3933], ["Si", 0.6667, 0.8333, 0.3933], ["Si", 0.5, 1.0, 0.3933], ["Si", 0.6667, 0.3333, 0.3933], ["Si", 0.8333, 0.6667, 0.3933], ["Si", 0.8333, 0.1667, 0.3933], ["C", 0.1667, 0.6667, 0.379], ["C", 0.3333, 0.0, 0.379], ["C", 0.1667, 0.1667, 0.379], ["C", 0.3333, 0.5, 0.379], ["C", 0.5, 0.8333, 0.379], ["C", 0.5, 0.3333, 0.379], ["C", 0.6667, 0.6667, 0.379], ["C", 0.8333, 0.0, 0.379], ["C", 0.6667, 0.1667, 0.379], ["C", 0.8333, 0.5, 0.379], ["C", 0.0, 0.8333, 0.379], ["C", 0.0, 0.3333, 0.379], ["H", 0.1667, 0.6667, 0.3547], ["H", 0.3333, 0.0, 0.3547], ["H", 0.1667, 0.1667, 0.3547], ["H", 0.3333, 0.5, 0.3547], ["H", 0.5, 0.8333, 0.3547], ["H", 0.5, 0.3333, 0.3547], ["H", 0.6667, 0.6667, 0.3547], ["H", 0.8333, 0.0, 0.3547], ["H", 0.6667, 0.1667, 0.3547], ["H", 0.8333, 0.5, 0.3547], ["H", 0.0, 0.8333, 0.3547], ["H", 0.0, 0.3333, 0.3547], ["Si", 0.0007, 0.4979, 0.0013], ["Si", 0.1676, 0.8317, 0.9997], ["Si", 0.0017, 0.9974, 0.9996], ["Si", 0.1689, 0.333, 0.9991], ["Si", 0.3333, 0.6618, 0.999], ["Si", 0.3368, 0.1634, 0.0003], ["Si", 0.503, 0.4961, 0.0001], ["Si", 0.6672, 0.8303, 0.9998], ["Si", 0.5007, 0.9963, 0.9997], ["Si", 0.6711, 0.3326, 0.9997], ["Si", 0.8364, 0.6645, 0.9995], ["Si", 0.8356, 0.1644, 0.0], ["C", 0.1692, 0.6654, 0.0137], ["C", 0.3345, 0.9966, 0.0143], ["C", 0.1681, 0.1649, 0.0131], ["C", 0.3362, 0.498, 0.0137], ["C", 0.5003, 0.8292, 0.0137], ["C", 0.5032, 0.3313, 0.0143], ["C", 0.669, 0.6648, 0.0135], ["C", 0.8345, 0.9967, 0.0139], ["C", 0.6681, 0.1647, 0.0135], ["C", 0.8344, 0.4991, 0.0147], ["C", 0.0009, 0.8315, 0.014], ["C", 0.0019, 0.3312, 0.0143], ["Si", 0.1675, 0.6668, 0.0568], ["Si", 0.3334, 0.9992, 0.057], ["Si", 0.1666, 0.1663, 0.0566], ["Si", 0.3338, 0.4998, 0.0567], ["Si", 0.4998, 0.8322, 0.0568], ["Si", 0.5007, 0.333, 0.057], ["Si", 0.6671, 0.6664, 0.0568], ["Si", 0.8334, 0.9992, 0.0569], ["Si", 0.6667, 0.1665, 0.0567], ["Si", 0.833, 0.4999, 0.0572], ["Si", 0.9999, 0.8329, 0.0569], ["Si", 0.0003, 0.3327, 0.057], ["C", 0.1667, 0.5, 0.0713], ["C", 0.3333, 0.8333, 0.0713], ["C", 0.1667, 1.0, 0.0713], ["C", 0.3333, 0.3333, 0.0713], ["C", 0.5, 0.6667, 0.0713], ["C", 0.5, 0.1667, 0.0713], ["C", 0.6667, 0.5, 0.0713], ["C", 0.8333, 0.8333, 0.0713], ["C", 0.6667, 1.0, 0.0713], ["C", 0.8333, 0.3333, 0.0713], ["C", 0.0, 0.6667, 0.0713], ["C", 0.0, 0.1667, 0.0713], ["Si", 0.1667, 0.5, 0.1143], ["Si", 0.3333, 0.8333, 0.1143], ["Si", 0.1667, 1.0, 0.1143], ["Si", 0.3333, 0.3333, 0.1143], ["Si", 0.5, 0.6667, 0.1143], ["Si", 0.5, 0.1667, 0.1143], ["Si", 0.6667, 0.5, 0.1143], ["Si", 0.8333, 0.8333, 0.1143], ["Si", 0.6667, 1.0, 0.1143], ["Si", 0.8333, 0.3333, 0.1143], ["Si", 0.0, 0.6667, 0.1143], ["Si", 0.0, 0.1667, 0.1143], ["C", 0.1667, 0.6667, 0.1286], ["C", 0.3333, 0.0, 0.1286], ["C", 0.1667, 0.1667, 0.1286], ["C", 0.3333, 0.5, 0.1286], ["C", 0.5, 0.8333, 0.1286], ["C", 0.5, 0.3333, 0.1286], ["C", 0.6667, 0.6667, 0.1286], ["C", 0.8333, 0.0, 0.1286], ["C", 0.6667, 0.1667, 0.1286], ["C", 0.8333, 0.5, 0.1286], ["C", 0.0, 0.8333, 0.1286], ["C", 0.0, 0.3333, 0.1286], ["Si", 0.1667, 0.6667, 0.1714], ["Si", 0.3333, 0.0, 0.1714], ["Si", 0.1667, 0.1667, 0.1714], ["Si", 0.3333, 0.5, 0.1714], ["Si", 0.5, 0.8333, 0.1714], ["Si", 0.5, 0.3333, 0.1714], ["Si", 0.6667, 0.6667, 0.1714], ["Si", 0.8333, 0.0, 0.1714], ["Si", 0.6667, 0.1667, 0.1714], ["Si", 0.8333, 0.5, 0.1714], ["Si", 0.0, 0.8333, 0.1714], ["Si", 0.0, 0.3333, 0.1714], ["C", 1.0, 0.5, 0.1856], ["C", 0.1667, 0.8333, 0.1856], ["C", 0.0, 0.0, 0.1856], ["C", 0.1667, 0.3333, 0.1856], ["C", 0.3333, 0.6667, 0.1856], ["C", 0.3333, 0.1667, 0.1856], ["C", 0.5, 0.5, 0.1856], ["C", 0.6667, 0.8333, 0.1856], ["C", 0.5, 1.0, 0.1856], ["C", 0.6667, 0.3333, 0.1856], ["C", 0.8333, 0.6667, 0.1856], ["C", 0.8333, 0.1667, 0.1856], ["Si", 1.0, 0.5, 0.2285], ["Si", 0.1667, 0.8333, 0.2285], ["Si", 0.0, 0.0, 0.2285], ["Si", 0.1667, 0.3333, 0.2285], ["Si", 0.3333, 0.6667, 0.2285], ["Si", 0.3333, 0.1667, 0.2285], ["Si", 0.5, 0.5, 0.2285], ["Si", 0.6667, 0.8333, 0.2285], ["Si", 0.5, 1.0, 0.2285], ["Si", 0.6667, 0.3333, 0.2285], ["Si", 0.8333, 0.6667, 0.2285], ["Si", 0.8333, 0.1667, 0.2285], ["C", 0.1667, 0.6667, 0.2428], ["C", 0.3333, 0.0, 0.2428], ["C", 0.1667, 0.1667, 0.2428], ["C", 0.3333, 0.5, 0.2428], ["C", 0.5, 0.8333, 0.2428], ["C", 0.5, 0.3333, 0.2428], ["C", 0.6667, 0.6667, 0.2428], ["C", 0.8333, 0.0, 0.2428], ["C", 0.6667, 0.1667, 0.2428], ["C", 0.8333, 0.5, 0.2428], ["C", 0.0, 0.8333, 0.2428], ["C", 0.0, 0.3333, 0.2428], ["H", 0.1667, 0.6667, 0.2671], ["H", 0.3333, 0.0, 0.2671], ["H", 0.1667, 0.1667, 0.2671], ["H", 0.3333, 0.5, 0.2671], ["H", 0.5, 0.8333, 0.2671], ["H", 0.5, 0.3333, 0.2671], ["H", 0.6667, 0.6667, 0.2671], ["H", 0.8333, 0.0, 0.2671], ["H", 0.6667, 0.1667, 0.2671], ["H", 0.8333, 0.5, 0.2671], ["H", 0.0, 0.8333, 0.2671], ["H", 0.0, 0.3333, 0.2671], ["O", 0.4982, 0.0168, 0.6621], ["O", 0.6879, 0.8845, 0.8297], ["O", 0.4711, 0.2572, 0.7156], ["O", 0.9979, 0.5088, 0.6573], ["O", 0.6639, 0.9579, 0.9089], ["O", 0.9799, 0.6653, 0.906], ["Zn", 0.6713, 0.0091, 0.685], ["Hf", 0.871, 0.4701, 0.9304], ["O", 0.1562, 0.3289, 0.6583], ["O", 0.995, 0.5909, 0.8131], ["O", 0.2744, 0.3905, 0.7781], ["O", 0.8381, 0.6643, 0.9613], ["Hf", 0.8514, 0.0246, 0.9331], ["O", 0.2549, 0.3529, 0.7186], ["O", 0.3357, 0.6557, 0.961], ["O", 0.2731, 0.8436, 0.7136], ["O", 0.3781, 0.6768, 0.8253], ["Hf", 0.8738, 0.8787, 0.8166], ["O", 0.168, 0.989, 0.8993], ["Hf", 0.6709, 0.243, 0.8701], ["O", 0.2291, 0.6504, 0.7674], ["O", 0.6647, 0.326, 0.8296], ["O", 0.8416, 0.813, 0.7279], ["Hf", 0.4932, 0.2923, 0.9335], ["O", 0.3452, 0.3281, 0.9153], ["Hf", 0.9932, 0.3159, 0.8783], ["O", 0.4987, 0.982, 0.9629], ["Zn", 0.4618, 0.2408, 0.8176], ["O", 0.6451, 0.8258, 0.6597], ["O", 0.1568, 0.8341, 0.9628], ["Hf", 0.4056, 0.8344, 0.7465], ["O", 0.5227, 0.0293, 0.8501], ["O", 0.8925, 0.4406, 0.8603], ["O", 0.906, 0.0334, 0.7785], ["O", 0.9941, 0.3203, 0.7735], ["O", 0.1931, 0.8052, 0.8482], ["O", 0.7437, 0.4326, 0.7131], ["O", 0.0204, 0.0713, 0.8331], ["O", 0.0004, 0.6814, 0.7097], ["Zn", 0.2246, 0.7295, 0.8079], ["Zn", 0.6604, 0.7476, 0.7496], ["Hf", 0.174, 0.4646, 0.7466], ["O", 0.1992, 0.0646, 0.718], ["O", 0.6799, 0.3428, 0.9619], ["Zn", 0.5357, 0.6773, 0.8074], ["O", 0.3879, 0.9191, 0.7895], ["Hf", 0.8079, 0.6443, 0.7023], ["O", 0.8402, 0.154, 0.9633], ["O", 0.9836, 0.831, 0.7834], ["O", 0.0601, 0.3611, 0.8302], ["O", 0.5164, 0.4939, 0.9624], ["Hf", 0.3653, 0.0388, 0.6958], ["Hf", 0.8683, 0.3692, 0.8112], ["O", 0.9791, 0.1107, 0.7209], ["Zn", 0.8497, 0.1431, 0.7496], ["Hf", 0.5777, 0.9809, 0.8077], ["O", 0.6774, 0.482, 0.9133], ["Hf", 0.1261, 0.176, 0.6879], ["O", 0.2165, 0.3822, 0.8768], ["O", 0.0369, 0.4486, 0.7117], ["O", 0.9945, 0.9878, 0.9614], ["O", 0.3501, 0.8497, 0.9033], ["O", 0.5876, 0.5915, 0.7157], ["Hf", 0.9887, 0.6609, 0.8585], ["O", 0.4847, 0.0503, 0.7342], ["Hf", 0.849, 0.3513, 0.6875], ["O", 0.4954, 0.2863, 0.7756], ["Zn", 0.8572, 0.6235, 0.7842], ["O", 0.3247, 0.6624, 0.6588], ["Zn", 0.527, 0.3711, 0.6797], ["O", 0.3315, 0.1549, 0.8491], ["O", 0.8172, 0.6622, 0.6585], ["O", 0.8259, 0.1767, 0.6601], ["O", 0.0886, 0.4711, 0.9107], ["O", 0.7006, 0.1594, 0.7838], ["Hf", 0.2705, 0.4673, 0.9264], ["O", 0.008, 0.0128, 0.6596], ["O", 0.7535, 0.1907, 0.7183], ["O", 0.4804, 0.6452, 0.9147], ["O", 0.9917, 0.4968, 0.9648], ["O", 0.1811, 0.1204, 0.776], ["Hf", 0.0181, 0.967, 0.7481], ["O", 0.8, 0.1733, 0.8504], ["Hf", 0.1558, 0.6603, 0.6896], ["Zn", 0.6962, 0.9699, 0.8677], ["O", 0.8061, 0.2871, 0.9065], ["O", 0.3178, 0.6321, 0.7166], ["O", 0.8712, 0.7427, 0.8471], ["O", 0.6665, 0.8255, 0.9615], ["O", 0.8393, 0.8312, 0.9156], ["Hf", 0.3282, 0.98, 0.8743], ["O", 0.9813, 0.1455, 0.9002], ["O", 0.4927, 0.5085, 0.6587], ["O", 0.3535, 0.1649, 0.9638], ["O", 0.1844, 0.8324, 0.6597], ["O", 0.5669, 0.8341, 0.7738], ["Hf", 0.4868, 0.6674, 0.6886], ["O", 0.6754, 0.3386, 0.6586], ["O", 0.1767, 0.3457, 0.9622], ["O", 0.5698, 0.8538, 0.7143], ["O", 0.6992, 0.6816, 0.7904], ["Hf", 0.0825, 0.2181, 0.8004], ["Zn", 0.2197, 0.1922, 0.8816], ["Hf", 0.6399, 0.2684, 0.747], ["O", 0.7998, 0.4311, 0.7727], ["Hf", 0.6631, 0.6503, 0.9316], ["O", 0.3266, 0.1712, 0.6614], ["Zn", 0.2714, 0.5123, 0.8457], ["Hf", 0.4737, 0.8341, 0.9328], ["O", 0.4977, 0.1686, 0.8992], ["Hf", 0.0363, 0.8509, 0.931], ["Hf", 0.3321, 0.2672, 0.7495]]}, "definitions": "The barrier for holes is the channel's valence edge less the insulator's, and that for electrons is the insulator's conduction edge less the channel's. By our own rule, the glass's valence edge passes over one filled level for every 20 anions, which in oxides usually puts it 0.2 to 0.7 eV under the highest, and with nitrogen can put it further. Its conduction edge passes over up to as many empty levels that are spread over fewer than ten atoms.", "run_times": ["r²SCAN and HSE06 on the channel's crystal (8 atoms): 8 s on 16 vCPUs (Intel Xeon).", "melt, quench and vibrations of the glass with PET-MAD, 6 runs (108 atoms): 2,441 to 2,652 s each on 4 vCPUs (AMD EPYC).", "r²SCAN relaxation of the glass in the DFT code, 6 runs (108 atoms): 126 to 662 s each on 16 vCPUs (AMD EPYC, Intel Xeon).", "levels of the glass in the DFT code, once with HSE06 and twice with dielectric-dependent PBE0, 6 runs (108 atoms): 443 to 1,115 s each on 16 vCPUs (AMD EPYC, Intel Xeon).", "melt and quench of the insulator on the channel with PET-MAD, 10 runs (280 atoms): 715 to 3,038 s each on 16 vCPUs (AMD EPYC, Intel Xeon).", "r²SCAN relaxation of the stack in the DFT code, 10 runs (376 atoms): 343 to 700 s each on 16 vCPUs (AMD EPYC, Intel Xeon)."]}